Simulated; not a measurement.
{"property": "core-level binding energies and their shifts (XPS)", "surface": "bare α-Al₂O₃(0001)", "species": "MoOCl4 (tetrachlorooxomolybdenum), adsorbed whole. Its Mo is bonded to 1 O of the surface; 2 of its Cl are each bonded to 1 Al of the surface; its O is bonded to 1 Al of the surface. Within the slab 2 Al–O bonds opened.", "structure_from": "r²SCAN+rVV10 in our DFT code relaxed it, after a search with a learned potential. It's the lowest structure found in which the adsorbate stays whole, and its reactions, which may lead lower, weren't searched for. In that functional it lies at -2.82 eV from the clean slab and the free adsorbate.", "series": ["Core levels after adsorption of compounds of Mo on bare α-Al₂O₃(0001), changing the ligands", "Core levels after adsorption of MoOCl4 on bare oxides, changing the oxide", "Core levels after adsorption of MoOCl4 on α-Al₂O₃(0001), changing how the surface is ended"], "slab": "The slab was cut from the bulk crystal, with 4 Al–O₃–Al layers, of which the lowest is held. Its back is bare and relaxed. Here its cell has 56 Al, 85 O, Mo and 4 Cl in all, on 1.37 nm², which makes 0.73 of the added species per nm².", "definition": "A binding energy is the energy that takes one electron out of that atom's core shell, with the other electrons relaxed and the nuclei held, as in the main line of an X-ray photoelectron spectrum (XPS). It counts from the clean face's vacuum level, with the substrate's own lines held where they are on the clean face, as spectra are aligned in practice. A measured spectrum counts from the sample's Fermi level, and so lies several eV lower, so it's the distances between the lines here, the substrate's included, that compare with one. A shift is this line less the other, so that a positive one is a higher binding energy. Its initial-state part is the change in the depth of the shell's Kohn–Sham level without a hole, and its final-state part is the rest, which is negative where the hole is better screened. Satellites, multiplets and vibrations are left out.", "method": "Plane-wave PAW DFT in VASP 6.6.1, in r²SCAN, HSE06 and PBEsol, all on that one structure, with a cutoff of 450 eV, real-space projectors, Gaussian smearing of 0.05 eV, the Γ point, and the Coulomb kernel cut off across the vacuum. The PAW files are Al_GW, O, Mo_sv and Cl_GW. Each energy is the difference of two self-consistent total energies, with and without the hole (ΔSCF). The hole is spherical and has no spin, and the rest of the core is frozen. The runs have no spin. The electron leaves the slab. Our own classical correction turns the thin slab, with a hole in every cell, into a thick solid with one hole. It treats the hole as a charge in a layered dielectric (after Komsa and Pasquarello, Phys. Rev. Lett. 110, 095505, 2013), whose permittivity is the slab's own answer to a field in r²SCAN. With a hole the bands' fillings are held, with few or no empty bands, so VASP's warnings of too few bands and of their order are expected. The energy is minimised until a step gains under 3 meV, or for at most 16 steps (twice, if those still gain over 30), in PBEsol from the ground state's orbitals, and then in each other functional from the last one's. That aims at the state which grows out of the ground state, though where the hole pulls an empty level down, electrons can drift into it. Charges are Bader's, from critic2, and count the hole's own. They're only a rough guide to a shift, since a hole makes its atom's basin swell, and the border between two atoms of one element moves easily. So a species' gain of Bader electrons overstates what the hole draws from the slab, most of all where its atom is bonded to the surface. A bond here is a distance within about 0.4 Å of the sum of two covalent radii.", "scale": "", "known_errors": "Our lab check was on OH, water and small molecules on oxides, half of them on TiO₂. r²SCAN missed 14 measured shifts between two lines of one element in one sample by 0.30 eV on average, or 11% of their mean size (HSE06 by 0.31 eV and PBEsol by 0.29 eV), and by 1.1 at most, and had the right sign in 14 of the 14 of 0.2 eV or more. It missed 4 distances between lines of unlike elements by 0.34 eV on average, or 0.16% (HSE06 by 0.26 eV and PBEsol by 0.53 eV), and by 0.5 at most. That met our own marks. It had no case like this one, with such a species on this sort of substrate, so these values' errors may be larger. A transition metal's own line in a compound is less sure: r²SCAN missed 6 measured shifts of Ti, Cr, Fe and Co between gases by 0.45 eV on average, or 18% (HSE06 by 0.30 eV). The scale of Mo and Al is set in a metallic crystal, and carries over to other materials less well. On such scales r²SCAN's binding energies of gases were off from measurements by -0.1 to +0.1 eV for Sn, -1.2 to -0.3 eV for Ti, -1.1 to -0.3 eV for Cr, +0.3 to +0.4 eV for Fe and +0.2 to +0.9 eV for Co (at most 0.3%), and no other element was tested. A distance between such a line and another element's has that error too, and shifts between like compounds should be surer. On the molecules by which we chose the PAW files, r²SCAN's shifts differed on average from those of all-electron PySCF, whose whole core relaxes, by 0.17 eV for Mo (3%; 4 molecules; 0.04 eV in the final-state part alone), 0.09 eV for Cl (3%; 7 molecules; 0.03 eV in the final-state part alone), 0.03 eV for O (2%; 8 molecules; 0.05 eV in the final-state part alone) and 0.15 eV for Al (6%; 6 molecules; 0.09 eV in the final-state part alone). In tests on a few insulators and semiconductors, a line moved by 0.03 eV on average and 0.16 at most with the holes twice as far apart, at the same coverage (21 holes, in PBEsol); by 0.03 eV on average and 0.10 at most with a thicker slab (9 holes, in PBEsol); by 0.01 eV on average and 0.08 at most with a finer k-mesh (15 holes, in PBEsol); by 0.03 eV on average and 0.13 at most with a cutoff of 600 eV and exact projectors (9 holes, in r²SCAN). Between our thin slabs of one compound, the distance of the substrate's own lines from each other varies by up to about 0.4 eV (0.7 in SrTiO₃). No shift of a surface species from a free molecule was checked against measurements, and such a one also has the error of the face's vacuum level. The lines are for this coverage, and include the field of the species in the other cells. In three PBEsol tests outside metals, a quarter of the coverage moved a line by 0.14 to 0.37 eV, or 14 to 27% of the species' change to the vacuum level. A line also depends on its structure: bonds 0.02 Å shorter moved one molecule's Hf 4f by 0.22 eV.", "doubts_on_the_structure": ["It counts as whole, but has 1 Mo–Cl bond stretched by over 18%, and so has gone part of the way to a reaction."], "substrate": {"about": "Its own lines are of a hole on one atom near the clean slab's middle, which is only 3 Å under its outermost atoms, moved by their initial-state shifts to the mean of that element's atoms there.", "binding_energy_eV": {"Al 2p3/2": {"r²SCAN": 78.69, "HSE06": 78.57, "PBEsol": 78.47}, "O 1s": {"r²SCAN": 535.34, "HSE06": 535.24, "PBEsol": 535.46}}, "electronic_permittivity_in_the_slab's_middle_in_r²SCAN": 3.2, "change_of_the_vacuum_level_from_the_clean_face's_in_r²SCAN_eV": 0.4}, "lines": [{"line": "Mo 3d5/2", "atom": "Mo1", "which_is": "Mo in MoOCl4, bonded to O and 4 Cl, and to O of the surface", "atoms_like_it_with_itself": 1, "bond_lengths_ang": {"O": [1.72], "Cl": [2.26, 2.28, 2.62, 2.85], "surface O": [1.79]}, "height_over_the_clean_face's_outermost_heavy_atom_ang": 2.5, "binding_energy_eV": {"r²SCAN": null, "HSE06": null, "PBEsol": null}}, {"line": "Cl 2p3/2", "atom": "Cl2", "which_is": "Cl in MoOCl4, bonded to Mo, and to Al of the surface", "atoms_like_it_with_itself": 2, "bond_lengths_ang": {"Mo": [2.85], "surface Al": [2.19]}, "height_over_the_clean_face's_outermost_heavy_atom_ang": 2.9, "binding_energy_eV": {"r²SCAN": 204.45, "HSE06": 204.53, "PBEsol": 204.43}, "shifts": [{"from": "free MoOCl4's Cl bonded to Mo", "eV": {"r²SCAN": -1.34, "HSE06": -1.31, "PBEsol": -1.38}, "initial-state_part_in_r²SCAN_eV": -1.0, "final-state_part_in_r²SCAN_eV": -0.34}], "in_r²SCAN": {"bader_charge_without_and_with_the_hole_e": [-0.76, 0.01], "species'_gain_of_bader_electrons_with_the_hole": 0.18, "range_of_the_like_atoms'_initial-state_shifts_from_this_one_eV": [0.0, 0.23], "correction_for_the_hole's_images_already_included_eV": 2.5}}, {"line": "O 1s", "atom": "O3", "which_is": "O in MoOCl4, bonded to Mo, and to Al of the surface", "atoms_like_it_with_itself": 1, "bond_lengths_ang": {"Mo": [1.72], "surface Al": [1.93]}, "height_over_the_clean_face's_outermost_heavy_atom_ang": 2.1, "rerun": "So r²SCAN and HSE06 were run again from r²SCAN's own ground state, which stops sooner, with less of that transfer, and those are the values here. Where a transfer is real, the first value may be the better one. PBEsol's correction for the images takes the new dipole too. At first r²SCAN gave 537.12 eV.", "doubt": "Its energy was slow to settle, probably as electrons drifted into a level that the hole pulls down. So every functional's value may include some or all of that transfer, and a measured line may be split, or lie higher. ", "binding_energy_eV": {"r²SCAN": 537.37, "HSE06": 537.55, "PBEsol": 537.31}, "shifts": [{"from": "the substrate's own line", "eV": {"r²SCAN": 2.03, "HSE06": 2.31, "PBEsol": 1.85}, "initial-state_part_in_r²SCAN_eV": 3.47, "final-state_part_in_r²SCAN_eV": -1.44}, {"from": "free MoOCl4's O bonded to Mo", "eV": {"r²SCAN": -1.75, "HSE06": -1.68, "PBEsol": -1.8}, "initial-state_part_in_r²SCAN_eV": -0.51, "final-state_part_in_r²SCAN_eV": -1.24}], "in_r²SCAN": {"bader_charge_without_and_with_the_hole_e": [-0.94, -0.65], "species'_gain_of_bader_electrons_with_the_hole": 0.41, "correction_for_the_hole's_images_already_included_eV": 2.39}}, {"line": "Cl 2p3/2", "atom": "Cl4", "which_is": "Cl in MoOCl4, bonded to Mo", "atoms_like_it_with_itself": 2, "bond_lengths_ang": {"Mo": [2.28]}, "height_over_the_clean_face's_outermost_heavy_atom_ang": 4.7, "rerun": "So r²SCAN and HSE06 were run again from r²SCAN's own ground state, which stops sooner, with less of that transfer, and those are the values here. Where a transfer is real, the first value may be the better one. PBEsol's correction for the images takes the new dipole too. At first r²SCAN gave 203.98 eV.", "doubt": "Its energy was slow to settle, probably as electrons drifted into a level that the hole pulls down. So every functional's value may include some or all of that transfer, and a measured line may be split, or lie higher. The hole draws much of an electron from the slab, although it lies over 4 Å above the surface. That state may be weak in a spectrum, whose main line would then lie higher.", "binding_energy_eV": {"r²SCAN": 204.17, "HSE06": 204.39, "PBEsol": 204.13}, "shifts": [{"from": "free MoOCl4's Cl bonded to Mo", "eV": {"r²SCAN": -1.62, "HSE06": -1.45, "PBEsol": -1.68}, "initial-state_part_in_r²SCAN_eV": -0.4, "final-state_part_in_r²SCAN_eV": -1.22}], "in_r²SCAN": {"bader_charge_without_and_with_the_hole_e": [-0.42, 0.12], "species'_gain_of_bader_electrons_with_the_hole": 0.42, "range_of_the_like_atoms'_initial-state_shifts_from_this_one_eV": [0.0, 0.32], "correction_for_the_hole's_images_already_included_eV": 2.56}}, {"line": "O 1s", "atom": "O5", "which_is": "surface O bonded to Al, and to Mo of the species", "atoms_like_it_with_itself": 1, "bond_lengths_ang": {"Al": [1.9], "species Mo": [1.79]}, "height_over_the_clean_face's_outermost_heavy_atom_ang": 0.9, "rerun": "So r²SCAN and HSE06 were run again from r²SCAN's own ground state, which stops sooner, with less of that transfer, and those are the values here. Where a transfer is real, the first value may be the better one. PBEsol's correction for the images takes the new dipole too. At first r²SCAN gave 536.64 eV.", "doubt": "Its energy was slow to settle, probably as electrons drifted into a level that the hole pulls down. So every functional's value may include some or all of that transfer, and a measured line may be split, or lie higher. ", "binding_energy_eV": {"r²SCAN": 536.86, "HSE06": 536.99, "PBEsol": 536.84}, "shifts": [{"from": "the substrate's own line", "eV": {"r²SCAN": 1.52, "HSE06": 1.75, "PBEsol": 1.38}, "initial-state_part_in_r²SCAN_eV": 2.96, "final-state_part_in_r²SCAN_eV": -1.44}], "in_r²SCAN": {"bader_charge_without_and_with_the_hole_e": [-1.08, -0.75], "correction_for_the_hole's_images_already_included_eV": 2.38}}, {"line": "Al 2p3/2", "atom": "Al6", "which_is": "surface Al bonded to 3 O, and to Cl of the species", "atoms_like_it_with_itself": 1, "bond_lengths_ang": {"O": [1.72, 1.73, 1.74], "species Cl": [2.37]}, "height_over_the_clean_face's_outermost_heavy_atom_ang": 0.3, "binding_energy_eV": {"r²SCAN": 78.75, "HSE06": 78.72, "PBEsol": 78.59}, "shifts": [{"from": "the substrate's own line", "eV": {"r²SCAN": 0.05, "HSE06": 0.15, "PBEsol": 0.12}, "initial-state_part_in_r²SCAN_eV": -0.11, "final-state_part_in_r²SCAN_eV": 0.16}], "in_r²SCAN": {"bader_charge_without_and_with_the_hole_e": [2.47, 2.85], "correction_for_the_hole's_images_already_included_eV": 2.31}}, {"line": "Al 2p3/2", "atom": "Al7", "which_is": "surface Al bonded to 3 O, and to Cl of the species", "atoms_like_it_with_itself": 1, "bond_lengths_ang": {"O": [1.7, 1.71, 1.9], "species Cl": [2.19]}, "height_over_the_clean_face's_outermost_heavy_atom_ang": 0.7, "binding_energy_eV": {"r²SCAN": 79.27, "HSE06": 79.27, "PBEsol": 79.07}, "shifts": [{"from": "the substrate's own line", "eV": {"r²SCAN": 0.58, "HSE06": 0.7, "PBEsol": 0.6}, "initial-state_part_in_r²SCAN_eV": 0.43, "final-state_part_in_r²SCAN_eV": 0.15}], "in_r²SCAN": {"bader_charge_without_and_with_the_hole_e": [2.47, 2.88], "correction_for_the_hole's_images_already_included_eV": 2.36}}, {"line": "Al 2p3/2", "atom": "Al8", "which_is": "surface Al bonded to 3 O, and to O of the species", "atoms_like_it_with_itself": 1, "bond_lengths_ang": {"O": [1.71, 1.72, 1.72], "species O": [1.93]}, "height_over_the_clean_face's_outermost_heavy_atom_ang": 0.3, "binding_energy_eV": {"r²SCAN": 78.81, "HSE06": 78.79, "PBEsol": 78.65}, "shifts": [{"from": "the substrate's own line", "eV": {"r²SCAN": 0.12, "HSE06": 0.22, "PBEsol": 0.18}, "initial-state_part_in_r²SCAN_eV": -0.14, "final-state_part_in_r²SCAN_eV": 0.26}], "in_r²SCAN": {"bader_charge_without_and_with_the_hole_e": [2.48, 2.97], "correction_for_the_hole's_images_already_included_eV": 2.29}}, {"line": "Al 2p3/2", "atom": "Al9", "which_is": "surface Al bonded to 5 O", "atoms_like_it_with_itself": 2, "bond_lengths_ang": {"O": [1.78, 1.82, 1.86, 1.87, 1.87]}, "height_over_the_clean_face's_outermost_heavy_atom_ang": -1.6, "binding_energy_eV": {"r²SCAN": 78.67, "HSE06": 78.6, "PBEsol": 78.49}, "shifts": [{"from": "the substrate's own line", "eV": {"r²SCAN": -0.02, "HSE06": 0.02, "PBEsol": 0.01}, "initial-state_part_in_r²SCAN_eV": -0.09, "final-state_part_in_r²SCAN_eV": 0.07}], "in_r²SCAN": {"bader_charge_without_and_with_the_hole_e": [2.5, 2.96], "range_of_the_like_atoms'_initial-state_shifts_from_this_one_eV": [0.0, 0.17], "correction_for_the_hole's_images_already_included_eV": 2.21}}], "agreement_of_the_functionals": {"shifts_whose_sign_they_agree_on": 7, "shifts_whose_sign_they_disagree_on": 0, "other_shifts_within_0.1_eV_of_zero_in_one_or_more": 2, "their_mean_span": "0.18 eV, or 18% of the shifts' mean size"}, "clean_face's_top_atoms'_binding_energies_in_r²SCAN_eV": ["Al bonded to 3 O, 0.0 Å deep: 79.04", "O bonded to 3 Al, 0.1 Å deep: 535.48", "Al bonded to 6 O, 1.0 Å deep: 78.19", "Al bonded to 6 O, 1.3 Å deep: 78.65"], "structure": {"about": "In Å, with z along the outward normal. The atoms with lines are numbered, and the rest of the species and the slab's nearest atoms follow.", "cell_ang": [[12.576, 0.0, 0.0], [-6.288, 10.891, 0.0], [0.0, 0.0, 22.0]], "atoms": ["Mo1 0.00 0.00 0.00", "Cl2 0.56 -2.76 0.39", "O3 -0.33 1.64 -0.41", "Cl4 0.50 0.01 2.23", "O5 0.02 -0.82 -1.60", "Al6 3.64 0.76 -2.13", "Al7 0.30 -2.69 -1.78", "Al8 -0.67 2.31 -2.19", "Al9 1.21 0.36 -4.04", "Cl -2.14 -0.58 0.48", "Cl 2.58 0.46 -0.03", "O 1.73 -2.89 -2.67", "O -0.97 3.95 -2.60", "O -1.06 -3.36 -2.57", "O 0.83 1.69 -2.78", "O 3.48 2.40 -2.64", "O -1.95 1.26 -2.64", "O 2.40 -0.25 -2.79", "O 5.23 0.23 -2.59", "O 2.32 1.48 -4.87", "O 1.47 -1.30 -4.82", "O -0.48 0.68 -4.77", "Al 1.99 2.88 -3.50", "Al -1.71 -0.20 -3.60", "Al 2.84 -1.80 -3.52", "O 0.81 -5.30 -2.58", "O -2.69 -1.31 -2.60", "Al -0.71 -4.89 -3.48", "Al -2.48 4.41 -3.45", "O -2.22 2.98 -4.76", "O 0.61 3.37 -4.79", "O 1.59 4.38 -2.59", "O 4.36 -2.20 -2.62", "Al 1.98 -4.38 -3.78", "Al 3.84 0.80 -5.65"]}, "run_times": ["the ground state of a slab in VASP, in PBEsol and then r²SCAN and then HSE06, with its answer to a field (146 atoms): 1,854 s on 16 vCPUs (AMD EPYC).", "a core hole of a slab in VASP, in PBEsol and then r²SCAN and then HSE06, 9 runs (146 atoms): 1,086 to 2,175 s each on 16 vCPUs (AMD EPYC, Intel Xeon).", "a core hole of a slab in VASP, in r²SCAN and then HSE06, 3 runs (146 atoms): 2,706 to 3,475 s each on 16 vCPUs (AMD EPYC)."]}